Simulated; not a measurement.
{"reaction": "Nb(tBu)Cl4 → NbCl4 + tBu", "what": "Loss of tBu from (tert-butyl)tetrachloroniobium as a radical, in the gas", "ligands": {"tBu": "tert-butyl"}, "about": "Each species is calculated as one uncharged molecule in vacuum, in its lowest form found, whatever its form in a real solid, liquid or vapour. Molecules are chosen to fill series, and some have never been made.", "series": ["Loss of X from NbCl4X as a radical, in the gas"], "method": {"program": "The DFT code, in Gaussian basis sets, with all electrons and scalar relativity (X2C).", "structures": "Shapes, conformers and spins were searched with the learned potential OrbMol-v2. The lowest few of each spin were then relaxed in PBE0-D3(BJ), which also gave the harmonic vibrations. That used x2c-TZVPPall on C and H, and the energies' basis on other atoms.", "energies": "Single points on those structures, each with a search for lower electronic states, in x2c-TZVPPall (quadruple zeta from K on) with added diffuse functions, and with no counterpoise correction. Open shells are unrestricted, and so is a singlet where that lowers it. Each species has the spin that is lowest in ωB97M-V, which is the main method. ωB97M(2) is a double hybrid. Its second-order term can fail badly for a partly filled d shell, above all in the first row.", "CCSD(T)": "On restricted Hartree–Fock orbitals, in x2c-TZVPPall, plus MP2's change on going to x2c-QZVPPall with added diffuse functions. Hf to Hg instead have cc-pwCVTZ-PP and cc-pwCVQZ-PP, with core potentials. The valence is correlated, with any shells just under it, and the rest is frozen. It isn't extrapolated to a complete basis.", "thermal_terms": "An ideal gas at 1 bar, of rigid rotors with PBE0-D3(BJ)'s unscaled harmonic vibrations. The entropy of modes under about 100 cm⁻¹ is damped by Grimme's formula. Only one conformer counts, so entropies and free energies of floppy molecules are rough. All the methods share these terms, and the spin–orbit shift.", "charges_and_bond_orders": "Intrinsic charges and spin populations come from the DFT code's own form of intrinsic atomic orbitals, and bond orders are Wiberg–Mayer indices in similar orbitals.", "spin_orbit_coupling": "Its shift is that of self-consistent two-component PBE0, in a triple-zeta basis with spin–orbit core potentials on heavy atoms. A light degenerate radical has its first-order lowering instead, and a free F, Cl or Br atom has its hydride's shift plus that lowering (an atom's from the DFT code's built-in PBE atom)."}, "check_against_measurements": "This reaction counts as unchecked, as the check had too few cases like it. On 30 measured transition metals' bond enthalpies (nearly all to F, Cl or methyl, and none of them to Zr or Hf), ωB97M-V is off by a mean of 18 kJ/mol (4.8%), and passes the marks that were set beforehand.", "check_of_the_search": "Of 139 random reactions that were searched again, with 2.5 times the effort and other random starts, 0 of 263 species and 2 of 32 saddles came out over 4 kJ/mol lower. The largest fall in a barrier was 41 kJ/mol (13%). The reaction enthalpies moved by a mean of 0.1 kJ/mol (0.04%). That leaves out 1 whose repeat hadn't ended.", "products_less_reactants": {"enthalpy_at_298_K_kJ_per_mol": {"ωB97M-V": 109.3, "PBE0-D3(BJ)": 107.7, "r²SCAN-D4": 109.4, "ωB97M(2)": 131.1, "CCSD(T)": 133.8}, "agreement": "The 5 values agree on its sign. They span 26 kJ/mol, or 24% of ωB97M-V's.", "its_parts_kJ_per_mol": {"ωB97M-V electronic energy": 119.3, "spin–orbit shift": -0.2, "PBE0-D3(BJ) zero-point energy": -12.3, "heating to 298 K": 2.4}, "PBE0-D3(BJ)_entropy_at_298_K_J_per_mol_K": 199, "ωB97M-V_Gibbs_energy_at_1_bar_kJ_per_mol": {"298 K": 50, "500 K": 10, "700 K": -29}, "D3(BJ)_dispersion's_part_of_PBE0's_value_kJ_per_mol": 29.4}, "the_broken_bond_in_PBE0-D3(BJ)": {"ligand": "tBu", "distances_Å": {"Nb–C": 2.167}, "bond_order": 0.84, "relaxed_force_constant_N_per_m": 139, "ligand's_intrinsic_charge_e": -0.1, "ligand's_Bader_charge_e": -0.2, "electronic_energy_to_part_the_unrelaxed_fragments_kJ_per_mol": 267, "their_relaxation_afterwards_kJ_per_mol": {"the rest": -111, "the ligand": -37}}, "ceilings_on_the_rate": {"method": "A rough ceiling, as no path was searched: the equilibrium constant, times the rate at which the two products would rejoin if every collision of hard spheres 5 Å across did so, and at most kT/h. A barrier to rejoining, a change of spin or the need to line up makes the real rate lower, perhaps by powers of ten. It's the forward rate alone, in the high-pressure limit, so a small molecule at a reactor's pressure can be far slower, and a surface far faster. The rates aren't checked against measurements, and an error of 10 kJ/mol changes one 8-fold at 300 °C. The methods share their entropies, whose error can be tenfold too, and isn't in the spread.", "200 °C": {"log10_of_the_rate_per_s": {"ωB97M-V": 8.1, "PBE0-D3(BJ)": 8.3, "r²SCAN-D4": 8.1, "ωB97M(2)": 5.7, "CCSD(T)": 5.4}, "spread_across_methods_in_powers_of_ten": 2.9, "in_ωB97M-V": {"set_by": "the products' parting", "ΔH_kJ_per_mol": 107, "log10_of_the_prefactor_of_exp(−ΔH/RT)_per_s": 19.9}}, "300 °C": {"log10_of_the_rate_per_s": {"ωB97M-V": 10.1, "PBE0-D3(BJ)": 10.3, "r²SCAN-D4": 10.1, "ωB97M(2)": 8.1, "CCSD(T)": 7.9}, "spread_across_methods_in_powers_of_ten": 2.4, "in_ωB97M-V": {"set_by": "the products' parting", "ΔH_kJ_per_mol": 106, "log10_of_the_prefactor_of_exp(−ΔH/RT)_per_s": 19.8}}, "400 °C": {"log10_of_the_rate_per_s": {"ωB97M-V": 11.5, "PBE0-D3(BJ)": 11.6, "r²SCAN-D4": 11.5, "ωB97M(2)": 9.8, "CCSD(T)": 9.6}, "spread_across_methods_in_powers_of_ten": 2.0, "in_ωB97M-V": {"set_by": "the products' parting", "ΔH_kJ_per_mol": 104, "log10_of_the_prefactor_of_exp(−ΔH/RT)_per_s": 19.6}}}, "species": [{"species": "Nb(tBu)Cl4", "name": "(tert-butyl)tetrachloroniobium", "formula": "C4H9Cl4Nb", "spin": "singlet", "starts_relaxed": {"by the learned potential": 24, "by DFT, until clearly higher": 2}, "in_PBE0-D3(BJ)": {"bonds_to_the_centre": [{"ligand": "tBu", "count": 1, "distances_Å": {"Nb–C": 2.167}, "bond_order": 0.84, "relaxed_force_constant_N_per_m": 139, "ligand's_intrinsic_charge_e": -0.1}, {"ligand": "Cl", "count": 2, "distances_Å": {"Nb–Cl": 2.318}, "bond_order": 0.93, "relaxed_force_constant_N_per_m": 201, "ligand's_intrinsic_charge_e": -0.32}, {"ligand": "Cl", "count": 1, "distances_Å": {"Nb–Cl": 2.303}, "bond_order": 0.97, "relaxed_force_constant_N_per_m": 207, "ligand's_intrinsic_charge_e": -0.3}, {"ligand": "Cl", "count": 1, "distances_Å": {"Nb–Cl": 2.272}, "bond_order": 1.04, "relaxed_force_constant_N_per_m": 236, "ligand's_intrinsic_charge_e": -0.26}], "angles_degrees": {"C–Nb–Cl": [91, 114, 119], "Cl–Nb–Cl": [88, 91, 127, 176]}, "centre's_charge_e": {"intrinsic": 1.3, "Bader": 2.31}, "dipole_moment_D": 3.17, "highest_filled_level_eV": -7.96, "orbital_gap_eV": 4.28, "zero_point_energy_kJ_per_mol": 331.3, "entropy_at_298_K_J_per_mol_K": 492, "strongest_harmonic_infrared_bands_[cm⁻¹,km/mol]": [[389, 26], [402, 212], [432, 120], [1170, 45], [3030, 72]], "atoms_Å": "Nb 0.000 0.000 0.000; C 0.653 2.171 -1.752; C 0.221 0.731 -2.028; C -1.082 0.685 -2.826; C 1.285 -0.019 -2.829; H 0.803 2.677 -2.714; H 1.598 2.229 -1.208; H -0.103 2.739 -1.205; H -1.503 -0.321 -2.872; H -0.864 0.994 -3.854; H -1.838 1.351 -2.419; H 1.275 0.367 -3.855; H 1.083 -1.091 -2.883; H 2.283 0.117 -2.420; Cl 2.230 -0.629 0.066; Cl 0.447 1.437 1.743; Cl -0.669 -2.167 0.138; Cl -2.197 0.737 0.074"}}, {"species": "NbCl4", "name": "niobium tetrachloride", "formula": "Cl4Nb", "spin": "doublet", "⟨S²⟩_in_ωB97M-V": 0.753, "starts_relaxed": {"by the learned potential": 16, "by DFT, until clearly higher": 5}, "in_PBE0-D3(BJ)": {"bonds_to_the_centre": [{"ligand": "Cl", "count": 4, "distances_Å": {"Nb–Cl": 2.266}, "bond_order": 1.05, "relaxed_force_constant_N_per_m": 267, "ligand's_intrinsic_charge_e": -0.29}], "angles_degrees": {"Cl–Nb–Cl": [106, 118]}, "centre's_charge_e": {"intrinsic": 1.18, "Bader": 2.12}, "centre's_intrinsic_spin_population": 0.91, "dipole_moment_D": 0.0, "highest_filled_level_eV": -6.36, "orbital_gap_eV": 2.58, "zero_point_energy_kJ_per_mol": 13.0, "entropy_at_298_K_J_per_mol_K": 378, "strongest_harmonic_infrared_bands_[cm⁻¹,km/mol]": [[109, 4], [415, 103], [442, 233]], "atoms_Å": "Nb 0.000 0.000 0.000; Cl 0.593 -2.025 -0.827; Cl -2.192 0.345 0.462; Cl 0.523 1.496 -1.620; Cl 1.076 0.185 1.986"}}, {"species": "tBu", "name": "tert-butyl radical", "formula": "C4H9", "smiles": "C[C](C)C", "spin": "doublet", "⟨S²⟩_in_ωB97M-V": 0.754}], "run_times": ["search over shapes, conformers and spins, with the learned potential OrbMol-v2, 3 runs (5 to 18 atoms): 9 to 63 s each on 4 vCPUs (AMD EPYC).", "PBE0-D3(BJ) relaxations and vibrations, in the DFT code (18 atoms): 577 s on 8 vCPUs (AMD EPYC).", "single points in four functionals, with PBE0's charges and bond orders, in the DFT code (18 atoms): 362 s on 8 vCPUs (AMD EPYC).", "PBE0-D3(BJ) relaxations and vibrations, in the DFT code, 2 runs (5 to 13 atoms): 42 to 1,064 s each on 4 vCPUs (AMD EPYC).", "single points in four functionals, with PBE0's charges and bond orders, in the DFT code, 2 runs (5 to 13 atoms): 39 to 100 s each on 4 vCPUs (AMD EPYC).", "PBE0 single points without and with spin–orbit coupling, in the DFT code (18 atoms): 70 s on 8 vCPUs (AMD EPYC).", "CCSD(T) in a triple-zeta basis, and MP2 in a quadruple-zeta one, in the DFT code (18 atoms): 532 s on 32 vCPUs (AMD EPYC).", "PBE0 single points without and with spin–orbit coupling, in the DFT code, 2 runs (5 to 13 atoms): 26 to 57 s each on 4 vCPUs (AMD EPYC).", "CCSD(T) in a triple-zeta basis, and MP2 in a quadruple-zeta one, in the DFT code, 2 runs (5 to 13 atoms): 83 to 465 s each on 8 vCPUs (AMD EPYC).", "PBE0-D3(BJ) single points of the two unrelaxed fragments, in the DFT code (5 atoms): 15 s on 8 vCPUs (AMD EPYC)."]}